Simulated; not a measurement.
{"formula": "ScAu2In", "space_group": "Fm-3m", "property": "electron–phonon coupling and superconductivity", "method": {"name": "Harmonic phonons and their coupling to the electrons by linear response in r²SCAN, without spin–orbit coupling, and then the isotropic Eliashberg equations, with an assumed μ* of 0.13, the conventional value (arXiv:cond-mat/9604124), which we take at the phonons' root mean square energy", "program": "dft", "known_error": "In our tests on 39 superconductors it gave 0.3 to 5.5 times the measured transition temperature, and typically 1.3 times, on 20 its λ was typically 1.5 times the value inferred from experiment, and a few metals that hardly superconduct, or don't, got transitions of up to 12 K."}, "notes": ["The mesh of phonons stands for a supercell 12 Å wide. The electrons' smearing of 0.4 eV, with which the phonons were calculated, can hide a weak charge-density wave. For the sums over the Fermi surface, the phonons and their coupling were interpolated onto a much denser mesh.", "Spin–orbit coupling is left out, which may matter with Au.", "Our own script gets the gap at 0 K, which is Δ and not 2Δ, from the isotropic transition by Mitrović's fit, the coherence length from that gap, and the penetration depth from λ and the plasma energy, as means over directions for a crystal without defects."], "caution": "Some of these results are doubtful; see the notes after them.", "structure": {"cell": {"a": 6.738}, "sites": [["Sc", "4a", 0, 0, 0], ["Au", "8c", 0.25, 0.25, 0.25], ["In", "4b", 0.5, 0.5, 0.5]], "relaxed_in": "r²SCAN", "starting_structure": "a measured one from the Crystallography Open Database"}, "values": {"electron_phonon_coupling_lambda": 0.67, "lambda_by_the_element_that_moves": {"Sc": 0.08, "Au": 0.47, "In": 0.11}, "three_lowest_branches_share_of_lambda_percent": 60, "most_strongly_coupled_share_of_the_zone_that_gives_half_of_lambda_percent": 41, "superconducting_temperature_K": 1.4, "superconducting_temperature_at_other_mu_star_K": {"0.10": 2.0, "0.16": 0.99}, "superconducting_temperature_anisotropic_K": 1.6, "superconducting_temperature_by_mcmillans_formula_K": 1.7, "superconducting_temperature_by_allen_and_dynes_formula_K": 1.7, "superconducting_gap_meV": 0.22, "gap_spread_percent": 57, "london_penetration_depth_nm": 41, "coherence_length_nm": 450, "sommerfeld_coefficient_with_phonon_enhancement_mJ_per_K2_per_mol_of_formula_units": 6.8, "states_of_both_spins_at_fermi_level_per_eV_per_atom": 0.43, "plasma_energy_eV": 6.1, "root_mean_square_fermi_speed_1e6_m_per_s": 0.8, "coupling_weighted_logarithmic_mean_phonon_energy_meV": 6.2, "coupling_weighted_root_mean_square_phonon_energy_meV": 10, "lambda_times_mean_square_phonon_energy_meV2": 70, "phonon_energy_below_which_half_of_lambda_lies_meV": 5.5, "highest_phonon_energy_meV": 25}, "measured": ["Measured on ScInAu2 (CsCl type, Pm-3m): superconducting temperature 3.02 K."], "ground_state": {"method": "r²SCAN", "program": "dft", "energy_above_hull_meV_per_atom": 17, "magnetic_order": "none"}, "notes_on_the_results": {"notes": ["A separate calculation in PBEsol, with spin–orbit coupling, found an imaginary harmonic phonon, of 1.1i meV. That instability is slight enough to be an error of the meshes or the functional, but it makes these values less sure.", "The anisotropic transition temperature is from equations that let the gap vary over the Fermi surface, and follow the density of states away from the Fermi level. At a quarter of that temperature, the middle 90% of the states at the Fermi level have gaps of 0.15 to 0.28 meV, a spread of 57% of their mean.", "With an eighth of the points on the mesh for the Fermi surface, λ comes out 4% lower, and the transition 0.2 K lower. The full mesh's density of states is within 3% of the converged one. The phonons' own mesh wasn't refined. At q = (0.5, 0.5, 0.5) in the reciprocal axes of the cell that is given, where a distortion would double the primitive cell, the phonons are merely interpolated, so an instability there could be missed."]}, "run_times": {"this_property": ["r²SCAN single point (4 atoms, 5×5×5 k-mesh): 3 s on 4 vCPUs (AMD EPYC).", "r²SCAN relaxation, 2 runs (4 atoms, 3 steps): 6 s (8×8×8 k-mesh) and 11 s (14×14×14 k-mesh) on 4 vCPUs (Intel Xeon 6975P-C).", "r²SCAN DFPT electron–phonon coupling with its ground state, Boltzmann resistivity and Eliashberg equations (4 atoms, 432 k-points, 16-point q-mesh, 16,000-point fine k- and q-mesh): 11 min on 16 vCPUs (Intel Xeon).", "Together these used 3.0 vCPU-hours."]}}